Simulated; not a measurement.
{"material": "amorphous Si₇₇B₂₃ oxynitride with 23% N", "family": "silicate glasses and oxynitrides", "design": {"base": "Si", "second": "B", "second_percent": 23, "third": null, "third_percent": 0, "fourth": null, "fourth_percent": 0, "nitrogen": 23}, "nominal_atomic_percent": {"B": 8.55, "N": 14.45, "O": 48.38, "Si": 28.62}, "method": "One cell of this glass, which learned potentials quenched from the melt and DFT then relaxed. One cell's values scatter about the glass's. Springs kept the hot anions from pairing. So fast a quench leaves more disorder than a real glass has, and the composition may really crystallise or unmix. VASP then calculated the cells in r²SCAN+rVV10 at one k-point, without spin. A cell counts as relaxed if no force is over 0.15 eV/Å. A learned potential proposes how the ions follow a strain or a field, and directions in which it slides are pinned. That can leave one cell's modulus a fifth too high. The moduli are Voigt's averages, an upper bound. Neighbours are counted within 1.32 times the cation's usual distance to its three nearest anions, and their means are over the cations. The mean bond length averages each kind of bond's median. The formation energy is from the elements' crystals and molecules, whose runs had their own cutoff and k-meshes, with no correction. The electrons' responses are plain r²SCAN's. The spectrum is of independent electrons on a finer mesh, with the empty bands raised by HSE06's shift. Tauc's line is fitted where α is 30,000 to 200,000 per cm, and no gap is given where it ends well below the cells' lowest transitions. The index is at 633 nm, from ε∞ in a finite field, with that spectrum's dispersion.", "check_against_measurements": {"summary": "Against measurements on dense films and bulk glasses of oxides and oxynitrides, this method's mean error, and its root-mean-square error in a change, were: density 1% low and 5% (45 cases); Young's modulus 18% low and 21% (29 cases); index 1% high and 3% (34 cases); dielectric constant κ 3% low and 37% (76 cases); Tauc gap 13% low and 23% (31 cases, and 1 with no value). Over amorphous materials of all sorts, they were 1% high and 2% for 50 bond lengths, and 1% high and 13% for 53 coordination numbers. No formation energy or thermal conductivity was compared.", "properties": {"density": {"bar": "met", "least_change_taken_as_resolved": "12%"}, "Young's modulus": {"bar": "missed, with an error in a change of 21% (23% among films), against a bar of 11% and 64% for predicting no change", "least_change_taken_as_resolved": "26%"}, "refractive index": {"bar": "missed, with an error in a change of 4.1% among films, against a bar of 3.5% and 19% for predicting no change", "least_change_taken_as_resolved": "7%"}, "dielectric constant κ": {"bar": "missed, with an error in a change of 37% (45% among films), against a bar of 15% and 90% for predicting no change", "least_change_taken_as_resolved": "57%"}, "Tauc gap": {"bar": "missed, with an error in a change of 23%, against a bar of 9% and 39% for predicting no change", "least_change_taken_as_resolved": "26%"}, "mean bond length": {"bar": "missed, with an error in a change of 2.7% among films, against a bar of 2% and 22% for predicting no change", "least_change_taken_as_resolved": "4%"}, "mean coordination number": {"bar": "missed, with an error in a change of 13% (15% among films), against a bar of 10% and 69% for predicting no change", "least_change_taken_as_resolved": "17%"}}}, "caution": "Some of these results are doubtful; see the notes after them.", "atoms_in_the_cell": {"B": 8, "N": 14, "O": 47, "Si": 28}, "density_g_per_cm3": 2.317, "youngs_modulus_gpa": 67.573, "mean_coordination": 3.75, "mean_bond_length_angstrom": 1.615, "formation_energy_ev_per_atom": -2.356, "static_dielectric_constant": 4.341, "refractive_index": 1.575, "tauc_gap_ev": 5.785, "bulk_modulus_gpa": 34.23, "shear_modulus_gpa": 28.853, "electronic_dielectric_constant": 2.442, "hse06_gap_between_levels_at_gamma_ev": 4.652, "failures": [], "structure_from_the_learned_potential": {"cubic_cell_side_angstrom": 10.979, "positions_angstrom": {"B": [[8.057, 6.89, 0.089], [9.205, 7.469, 8.845], [6.569, 8.06, 5.681], [8.327, 0.715, 1.566], [9.637, 8.822, 6.741], [9.738, 10.097, 8.766], [6.221, 10.496, 6.152], [3.428, 0.332, 8.654]], "N": [[3.024, 0.418, 10.068], [4.749, 6.002, 10.767], [2.786, 0.911, 4.428], [5.777, 0.926, 0.175], [4.59, 10.661, 2.425], [2.709, 0.5, 7.405], [5.611, 4.906, 1.84], [9.639, 8.652, 8.119], [5.133, 7.724, 5.523], [8.79, 5.499, 3.546], [4.808, 10.512, 5.732], [8.464, 1.324, 0.235], [2.677, 9.095, 4.507], [4.86, 2.161, 2.641]], "O": [[2.635, 8.956, 1.702], [0.018, 10.828, 8.368], [9.699, 9.946, 10.186], [6.983, 1.821, 8.861], [4.71, 9.415, 0.053], [8.944, 3.581, 2.073], [10.112, 6.475, 5.814], [4.498, 2.248, 6.222], [4.694, 4.976, 6.726], [6.923, 9.321, 6.042], [3.58, 7.185, 7.56], [1.083, 6.435, 7.65], [8.373, 7.558, 9.937], [1.818, 4.766, 3.335], [7.268, 0.805, 2.436], [1.746, 9.004, 7.67], [0.389, 0.646, 0.241], [10.583, 4.215, 6.97], [4.858, 7.77, 2.116], [6.816, 0.654, 6.532], [7.489, 7.13, 5.409], [2.442, 7.549, 9.81], [8.793, 5.857, 0.589], [8.617, 10.849, 8.272], [9.561, 6.207, 8.413], [4.322, 4.305, 4.092], [3.377, 3.215, 8.312], [1.044, 7.301, 3.036], [6.95, 7.262, 0.811], [3.002, 6.259, 5.144], [9.679, 9.111, 5.557], [4.054, 3.373, 10.856], [9.397, 3.002, 4.699], [0.841, 10.063, 3.237], [8.817, 2.284, 7.131], [2.489, 3.838, 5.843], [2.425, 6.173, 1.144], [2.443, 1.265, 1.655], [1.648, 2.646, 10.376], [6.863, 3.456, 3.83], [4.77, 10.887, 8.688], [2.366, 5.065, 9.755], [6.625, 3.51, 10.749], [10.944, 5.329, 1.677], [8.211, 4.759, 6.05], [9.373, 10.844, 1.773], [0.789, 10.755, 5.855]], "Si": [[1.871, 1.195, 0.107], [1.32, 5.89, 2.272], [7.044, 1.926, 10.459], [7.862, 1.115, 7.695], [3.686, 0.87, 5.972], [9.836, 0.185, 0.209], [5.297, 4.347, 0.219], [2.835, 3.54, 9.795], [4.164, 6.457, 6.261], [3.527, 1.071, 2.851], [1.23, 10.533, 7.405], [3.038, 6.256, 10.617], [9.363, 5.175, 1.926], [4.679, 10.896, 10.34], [10.621, 5.833, 7.235], [3.792, 3.592, 6.813], [2.131, 7.545, 8.202], [2.847, 4.758, 4.55], [5.75, 0.876, 1.892], [4.18, 9.068, 5.173], [5.56, 6.567, 1.241], [8.676, 6.073, 5.149], [4.236, 9.198, 1.587], [1.647, 10.594, 4.54], [1.763, 8.721, 3.039], [8.437, 3.766, 3.625], [9.279, 3.52, 6.258], [5.441, 3.724, 3.094]]}}, "structure_relaxed_by_dft": {"cubic_cell_side_angstrom": 10.928, "positions_angstrom": {"B": [[8.005, 6.864, 0.071], [9.143, 7.416, 8.766], [6.551, 8.029, 5.61], [8.284, 0.686, 1.574], [9.6, 8.774, 6.668], [9.669, 10.016, 8.715], [6.197, 10.47, 6.079], [3.414, 0.329, 8.612]], "N": [[3.013, 0.404, 10.029], [4.731, 5.987, 10.74], [2.754, 0.936, 4.408], [5.763, 0.907, 0.178], [4.555, 10.626, 2.418], [2.692, 0.517, 7.373], [5.597, 4.896, 1.864], [9.585, 8.591, 8.042], [5.117, 7.684, 5.483], [8.762, 5.46, 3.505], [4.78, 10.476, 5.685], [8.432, 1.295, 0.241], [2.632, 9.071, 4.477], [4.838, 2.17, 2.635]], "O": [[2.604, 8.91, 1.687], [10.926, 10.772, 8.341], [9.637, 9.843, 10.139], [6.957, 1.843, 8.811], [4.693, 9.344, 0.059], [8.874, 3.54, 2.037], [10.103, 6.45, 5.767], [4.504, 2.244, 6.19], [4.7, 4.965, 6.728], [6.903, 9.299, 5.942], [3.6, 7.182, 7.564], [1.106, 6.409, 7.62], [8.293, 7.511, 9.847], [1.771, 4.749, 3.364], [7.24, 0.826, 2.451], [1.742, 8.976, 7.61], [0.376, 0.605, 0.242], [10.594, 4.183, 6.915], [4.836, 7.745, 2.155], [6.794, 0.677, 6.472], [7.471, 7.087, 5.366], [2.411, 7.54, 9.792], [8.748, 5.83, 0.558], [8.544, 10.786, 8.251], [9.521, 6.153, 8.354], [4.289, 4.306, 4.098], [3.424, 3.18, 8.313], [0.984, 7.271, 2.998], [6.925, 7.251, 0.829], [2.971, 6.248, 5.163], [9.643, 9.09, 5.489], [4.011, 3.368, 10.865], [9.395, 2.969, 4.652], [0.804, 10.042, 3.203], [8.819, 2.259, 7.101], [2.478, 3.822, 5.868], [2.433, 6.118, 1.164], [2.413, 1.279, 1.646], [1.618, 2.626, 10.31], [6.834, 3.436, 3.856], [4.764, 10.82, 8.641], [2.363, 5.053, 9.701], [6.588, 3.488, 10.738], [10.901, 5.258, 1.627], [8.216, 4.725, 6.008], [9.307, 10.723, 1.766], [0.754, 10.743, 5.827]], "Si": [[1.845, 1.179, 0.104], [1.297, 5.849, 2.266], [7.018, 1.918, 10.412], [7.826, 1.114, 7.65], [3.667, 0.879, 5.941], [9.776, 0.14, 0.208], [5.266, 4.336, 0.252], [2.822, 3.524, 9.767], [4.164, 6.443, 6.258], [3.498, 1.092, 2.837], [1.213, 10.505, 7.369], [3.025, 6.241, 10.578], [9.317, 5.129, 1.882], [4.668, 10.824, 10.293], [10.606, 5.8, 7.189], [3.806, 3.577, 6.808], [2.134, 7.535, 8.177], [2.813, 4.746, 4.57], [5.724, 0.878, 1.9], [4.142, 9.026, 5.14], [5.539, 6.551, 1.271], [8.665, 6.045, 5.101], [4.205, 9.158, 1.596], [1.607, 10.577, 4.509], [1.717, 8.688, 3.02], [8.403, 3.729, 3.601], [9.284, 3.484, 6.214], [5.416, 3.72, 3.112]]}}, "notes_on_the_results": {"known_limit": "Over the 6 cells of amorphous Si₇₇B₂₃ oxynitride with 23% N, 9 of the 51 B atoms have only two neighbours. The learned potential's fast quench often leaves such atoms, so boron's coordination here, and the properties that depend on it, needn't be a real glass's."}, "run_times": ["melt and quench on the learned potential PET-MAD-S 1.6 (with VASP's single points, to correct its pressure), 6 runs (97 to 102 atoms): 4,523 to 4,774 s each on 4 vCPUs (AMD EPYC).", "r²SCAN+rVV10 relaxation in VASP, 6 runs (97 to 102 atoms): 222 to 497 s each on 16 vCPUs (AMD EPYC, Intel Xeon).", "r²SCAN response to a field in VASP, 4 runs (97 to 102 atoms): 693 to 1,506 s each on 16 vCPUs (AMD EPYC, Intel Xeon).", "r²SCAN response to a field in VASP (again, by damped steps, as the Born charges had missed their sum rule), 2 runs (97 atoms): 1,088 to 1,661 s each on 16 vCPUs (AMD EPYC).", "r²SCAN+rVV10 force constants in VASP, 4 runs (97 to 102 atoms): 380 to 888 s each on 16 vCPUs (AMD EPYC, Intel Xeon).", "r²SCAN+rVV10 elastic constants in VASP, 6 runs (97 to 102 atoms): 643 to 1,521 s each on 16 vCPUs (AMD EPYC).", "HSE06 levels in VASP, 4 runs (97 to 102 atoms): 83 to 220 s each on 16 vCPUs (AMD EPYC, Intel Xeon).", "r²SCAN optical spectrum in VASP, 4 runs (97 to 102 atoms): 350 to 550 s each on 16 vCPUs (AMD EPYC, Intel Xeon)."]}